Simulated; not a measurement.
{"formula": "Y3Ga5HfO14", "space_group": "P321", "property": "band gap under pressure", "method": {"name": "r²SCAN, from cells of slightly less and more volume with the shape and atoms relaxed, at 0 K", "program": "dft", "known_error": "In our tests of r²SCAN on nine mostly stiff crystals without moments, the gap's dE/d ln V was on average 1.0 eV from the measured one and its dE/dP 7 meV per GPa, though a soft crystal's error per GPa can be many times that."}, "notes": ["The slopes leave out spin–orbit coupling, which can change them.", "The remaining notes are on the crystal's structure and ground state.", "The gap in r²SCAN is typically 20 to 30% too narrow, by our tests."], "values": {"gap_slope_with_pressure_meV_per_GPa": 33.6, "gap_slope_with_log_volume_eV": -4.89, "least_direct_gap_slope_with_log_volume_eV": -4.92, "hydrostatic_bulk_modulus_GPa": 145}, "structure": {"cell": {"a": 8.01, "c": 5.091}, "sites": [["Y", "3e", 0.4253, 0, 0], ["Ga", "2d", "1/3", "2/3", 0.4642], ["Ga", "3f", 0.7537, 0, 0.5], ["Hf", "1a", 0, 0, 0], ["O", "2d", "1/3", "2/3", 0.8186], ["O", "6g", 0.0721, 0.232, 0.7521], ["O", "6g", 0.1338, 0.6718, 0.2874]], "relaxed_in": "r²SCAN", "starting_structure": "a guess, made by putting other elements into another crystal's structure, and relaxing or resizing it with learned potentials"}, "ground_state": {"method": "r²SCAN", "program": "dft", "energy_above_hull_meV_per_atom": 75, "band_gap_eV": 4.45, "band_gap_with_spin_orbit_eV": 4.44, "magnetic_order": "none"}, "notes_on_the_results": {"notes": ["With 2% less and more volume (steps of 0.02 in ln V), and the shape and atoms relaxed, the pressure changes by +3.04 and −2.77 GPa, which is a bulk modulus of 145 GPa. Each 1% of volume changes a by 0.41% and c by 0.18%.", "The r²SCAN gap changes by +97 meV when squeezed and by −98 meV when stretched, so dE/d ln V is −4.89 eV and dE/dP is 33.6 meV per GPa.", "The least direct gap changes by +98 meV when squeezed and by −99 meV when stretched, so its dE/d ln V is −4.92 eV and its dE/dP is 33.8 meV per GPa."]}, "run_times": {"this_property": ["r²SCAN relaxation in a fixed cell, 5 runs (23 atoms, 180 k-points): from 18 s (2 steps) to 36 s (5 steps) on 16 vCPUs (AMD EPYC), summing to 2.0 min.", "r²SCAN single point with band energies, 3 runs (23 atoms, 36 k-points, bands at 16 k-points): 14 to 21 s each on 4 vCPUs (AMD EPYC), summing to 56 s.", "Together these used 35 vCPU-minutes."]}}